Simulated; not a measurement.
{"material": "amorphous Sn₆₄Zn₂₅Ge₁₁ oxide", "nominal_atomic_percent": {"Ge": 4.0, "O": 63.64, "Sn": 23.27, "Zn": 9.09}, "how_its_cells_were_made": "The learned potential PET-MAD-S 1.6 cooled 6 melts of about 99 atoms (starting temperature 3300 to 3700 K) at 72 to 81 K/ps, with its pressure corrected to DFT's, to 45% of their starting temperature, and then to 300 K in a few ps. VASP, in r²SCAN+rVV10 without spin, then relaxed each glass's atoms and volume at 0 K. Springs kept the hot anions from pairing. So fast a quench leaves more disorder than a real glass has, and the composition may really crystallise or unmix.", "cell": "Number 1 of 6. One cell's values scatter about the glass's.", "atoms_in_the_cell": {"Ge": 4, "O": 63, "Sn": 23, "Zn": 9}, "structure": {"method": "A learned potential's quench, last relaxed in r²SCAN+rVV10 by our DFT code.", "cubic_cell_side_angstrom": 10.66, "positions_angstrom": {"Ge": [[8.78, 5.72, 3.45], [3.01, 1.17, 1.88], [6.14, 8.85, 8.33], [8.33, 4.08, 8.04]], "O": [[8.99, 3.01, 6.75], [1.74, 4.24, 5.4], [1.95, 8.83, 6.82], [9.66, 0.36, 6.52], [0.36, 9.69, 4.72], [6.64, 4.73, 5.87], [5.55, 2.68, 3.0], [1.66, 1.15, 6.46], [9.48, 4.8, 4.81], [7.38, 7.86, 9.19], [6.64, 10.34, 7.47], [4.99, 8.22, 4.57], [2.38, 7.97, 9.6], [6.37, 2.0, 5.86], [8.05, 9.59, 4.86], [9.85, 7.23, 3.31], [4.57, 6.57, 9.34], [9.14, 3.79, 9.6], [1.2, 3.29, 8.08], [1.88, 3.78, 2.62], [3.04, 1.53, 3.63], [9.78, 7.33, 6.13], [2.25, 5.16, 9.95], [9.7, 1.22, 9.42], [7.55, 4.38, 3.19], [1.87, 6.45, 1.85], [4.1, 10.53, 1.45], [1.27, 0.9, 1.67], [1.6, 6.7, 4.72], [5.69, 0.07, 3.81], [2.65, 9.26, 3.23], [4.33, 8.93, 7.74], [6.59, 5.97, 0.73], [6.43, 7.88, 6.66], [4.57, 5.42, 3.69], [9.47, 10.2, 2.65], [4.06, 6.03, 6.5], [4.31, 0.16, 5.93], [4.28, 1.0, 8.68], [4.51, 3.84, 8.47], [8.05, 1.71, 4.01], [9.8, 5.28, 7.74], [6.56, 9.07, 2.15], [6.88, 0.83, 0.53], [8.55, 7.8, 1.19], [3.94, 2.81, 6.16], [10.29, 6.36, 10.1], [0.01, 2.12, 3.96], [9.01, 2.21, 1.51], [9.87, 5.06, 2.08], [3.6, 2.11, 0.57], [5.59, 9.32, 9.99], [10.06, 8.76, 8.46], [0.62, 8.73, 0.92], [7.39, 6.85, 3.9], [4.23, 4.92, 0.9], [0.72, 3.19, 0.26], [4.56, 7.69, 1.36], [7.12, 2.63, 8.58], [6.46, 3.5, 0.35], [1.44, 0.21, 8.89], [1.7, 5.9, 7.54], [7.18, 5.34, 8.43]], "Sn": [[5.73, 4.94, 9.76], [10.48, 6.97, 1.32], [3.2, 6.71, 0.3], [0.25, 5.72, 6.0], [0.38, 4.65, 9.42], [4.77, 1.72, 4.59], [10.62, 3.12, 2.17], [10.45, 9.1, 6.59], [3.19, 7.31, 7.89], [3.01, 10.6, 7.49], [8.09, 2.2, 10.41], [5.44, 2.18, 7.62], [5.82, 4.48, 2.09], [2.53, 5.42, 3.53], [8.3, 8.61, 3.07], [7.81, 3.36, 5.07], [5.76, 6.42, 5.31], [0.09, 1.56, 7.72], [4.59, 9.12, 2.78], [6.13, 9.69, 5.61], [6.62, 7.96, 0.45], [2.96, 4.28, 7.13], [9.54, 0.47, 4.43]], "Zn": [[9.05, 7.07, 8.61], [0.83, 9.77, 2.51], [0.66, 1.19, 10.52], [6.99, 1.25, 2.4], [2.11, 8.59, 4.85], [5.07, 0.54, 10.49], [2.68, 3.73, 0.55], [0.78, 9.07, 9.72], [1.69, 2.29, 4.87]]}}, "density": {"method": "The volume that VASP's r²SCAN+rVV10 gave after the learned potential's quench.", "known_error": "It was 4% from the measured density (root mean square) in 45 oxide glasses and dense films.", "g_per_cm3": 6.33}, "thermal_conductivity": {"method": "Calculated by the harmonic theory of Allen and Feldman, in r²SCAN+rVV10 without spin, by our plane-wave PAW DFT code. That relaxed the cell's atoms again at its volume, to 0.003 eV/Å, and found its force constants by perturbation theory, at 500 eV and Γ. They were interpolated to 4×4×4 wavevectors, with the long-ranged forces of the Born charges. A mode's diffusivity sums its couplings to the others by the heat flux, and we gave that sum's delta function a Gaussian's standard deviation of 1.1 meV, which is four spacings of the lower half of the modes. The modes have Bose–Einstein statistics, and the structure is frozen at every temperature. Anharmonicity, the long free paths of sound waves, any electrons' heat and a film's interfaces are left out.", "known_error": "It usually reads low, and it failed its check on films. For about 55 bulk oxide glasses at room temperature, it gave a median 0.8 of the measured value, and 0.65 to 1.1 for eight in ten. About a quarter of those were measured as diffusivities, which we multiplied by our own heat capacities. For 19 oxide and nitride films the median was 0.8 too, but that range was 0.5 to 1.6, and it predicted the changes between one laboratory's films no better than assuming none. In–Zn and In–Ga–Zn oxides read 0.45 to 0.75, and no oxide of Hf or Zr could be checked. Other temperatures are nearly unchecked, and the cold values can be much lower still, as Si₃N₄'s was at 100 K.", "at_300_k_w_per_m_k": 0.811, "along_x_y_and_z_at_300_k_w_per_m_k": [0.791, 0.767, 0.873], "by_temperature_w_per_m_k": {"100 K": 0.439, "150 K": 0.586, "200 K": 0.688, "250 K": 0.76, "300 K": 0.811, "400 K": 0.873, "500 K": 0.908, "600 K": 0.928}}, "dielectric_response": {"method": "Perturbation theory in r²SCAN+rVV10 by our DFT code, on a shifted 2×2×2 mesh, with the ions' part from the harmonic modes at Γ. One soft mode can dominate that part in a cell.", "known_error": "These weren't themselves checked against measurements. In 356 oxide cells both constants were a median 2% above those of a method in VASP, whose static constant erred by about 25% against measured oxides. That one was 1.6 to 1.8 times too high for five of nine films with much La or Zr, and only 0.4 to 0.6 of the four highest measured constants, those of Nb₂O₅, SrTa₂O₆, LaLuO₃ and a bismuth borate.", "electronic_dielectric_constant": 4.26, "static_dielectric_constant": 14.9, "mean_born_charges_e": {"Ge": 3.58, "O": -2.05, "Sn": 4.11, "Zn": 2.27}}, "run_times": ["r²SCAN+rVV10 relaxation, perturbation theory with a field and Allen–Feldman sums in our DFT code (99 atoms): 702 s on 16 vCPUs (AMD EPYC)."]}